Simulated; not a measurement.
{"formula": "Ag2CrH2F8", "space_group": "C2/m", "property": "band gap", "method": {"name": "HSE06, without phonons or spin–orbit coupling", "program": "dft", "known_error": "In our tests HSE06 and r²SCAN disagreed on which magnets are half-metals, as on Co₂MnSi and Co₂FeSi, and we have no test of one spin's gap against measurement."}, "notes": ["HSE06 exaggerates a metal's splitting of the spins, and can make a half-metal of one that really has no such gap, or no moments.", "The calculation keeps the crystal's symmetry, so it could miss a gap that needs orbitals or charges to order, or atoms to pair.", "The remaining notes are on the crystal's structure and ground state.", "r²SCAN+U can choose the wrong magnetic order, or give one to a crystal that really has none."], "caution": "The crystal's structure or ground state is in some doubt; see the notes after the results.", "structure": {"cell": {"a": 7.362, "b": 8.231, "c": 5.485, "beta": 116.1}, "sites": [["Ag", "4g", 0, 0.2635, 0], ["Cr", "2c", 0, 0, 0.5], ["H", "4i", 0.3414, 0, 0.2829], ["F", "4i", 0.15, 0, 0.2929], ["F", "4i", 0.4582, 0, 0.2425], ["F", "8j", 0.1603, 0.1643, 0.7368]], "relaxed_in": "r²SCAN+U (U = 1 eV on Cr)", "starting_structure": "a calculated one, made by putting other elements into a structure from the Materials Project or the Crystallography Open Database and relaxing it with the learned potential PET-OMat"}, "values": {"band_gap_eV": 0.0, "gap_of_one_spin_eV": 6.15, "sizes_of_the_largest_moments_within_atomic_spheres_μB": {"Cr": 2.32, "Ag": 0.3}}, "ground_state": {"method": "r²SCAN+U", "program": "dft", "energy_above_hull_meV_per_atom": 5, "band_gap_eV": 0.0, "magnetic_order": "ferrimagnetic"}, "notes_on_the_results": {"notes": ["It is a half-metal in HSE06: the minority spin has a gap of 6.15 eV, with the Fermi level about 1.3 eV above the gap's lower edge.", "In r²SCAN+U it is a half-metal too.", "The remaining notes are on the crystal's structure and ground state.", "The ground state's Fermi level lies about 0.3 eV below a gap of about 3.2 eV, with 1 hole between them for every 13 atoms.", "The crystal comes out as a metal with its U, which suits insulators: a U favours moments, and an order of charges or orbitals that would open a gap can be missed."]}, "run_times": {"this_property": ["HSE06 single point with band energies, 2 runs (13 atoms, 100 k-points, bands at 10 k-points, spin-polarised): 63 to 84 s each on 16 vCPUs (Intel Xeon).", "PBEsol+U single point, 2 runs (13 atoms, 3×3×3 k-mesh, spin-polarised): 8 to 15 s each on 4 vCPUs (Intel Xeon).", "PBEsol+U search for the lowest filling of the orbitals (13 atoms, 3×3×3 k-mesh, spin-polarised, light settings): 66 s on 4 vCPUs (AMD EPYC).", "Together these used 45 vCPU-minutes."]}}